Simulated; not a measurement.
{"formula": "InBO3", "space_group": "R-3c", "property": "phonon spectrum", "method": {"name": "harmonic phonons by finite displacements in r²SCAN", "program": "Our DFT code for the forces and phonopy 4.13 for the interpolation, with our own scripts for the force constants and sums", "known_error": "In our tests of r²SCAN on insulators without moments, the highest optical frequency at Γ, without any longitudinal shift, was typically 1.3% from the measured one (91 crystals) and the entropy at 298 K 1.2% (62), with nine in ten within about 6 and 4%, but one soft polar mode was 30% too low."}, "notes": ["The force constants are from frozen waves at 8 distinct wavevectors, on a superlattice that is at least 15 Å across.", "The LO–TO splitting is from Born charges and ε∞ found by perturbation theory in our DFT code with r²SCAN.", "The optical frequencies at Γ are without the shift of the longitudinal modes.", "The sums over the modes are given whether or not the crystal survives to each temperature, and leave out anharmonicity and thermal expansion.", "An instability between the calculated wavevectors could be missed, as could a weak one to a uniform strain.", "The Debye temperature is that of a Debye spectrum with the same mean frequency, and can lie far from the usual one, which rests on the sound waves.", "The dispersion's lines are in the reciprocal axes of the conventional cell, and run from Γ up to the wave that doubles the primitive cell. A point with * is interpolated, which is least sure for the lowest branches, and can make a real mode imaginary. At ζ = 0 the longitudinal modes have their shift for that direction.", "Wavevectors q are in the reciprocal axes of the conventional cell.", "The remaining notes are on the crystal's structure and ground state.", "The gap in r²SCAN is typically 20 to 30% too narrow, by our tests."], "values": {"has_imaginary_modes": false, "highest_frequency_cm-1": 1389, "optical_frequencies_at_gamma_cm-1": [155, 155, 177, 213, 213, 231, 236, 236, 295, 354, 354, 358, 358, 414, 480, 640, 640, 662, 662, 722, 746, 937, 944, 1239, 1239, 1239, 1239], "highest_longitudinal_frequency_at_gamma_cm-1": 1389, "frequencies_at_zone_boundary_cm-1": {"q = (0, 1/2, 1)": [91, 107, 129, 137, 175, 185, 211, 220, 234, 264, 276, 311, 334, 388, 400, 406, 410, 420, 626, 629, 648, 663, 732, 738, 942, 944, 1247, 1268, 1284, 1337], "q = (0, 0, 3/2)": [110, 110, 110, 110, 170, 170, 228, 228, 228, 228, 276, 276, 357, 357, 357, 357, 464, 464, 651, 651, 651, 651, 765, 765, 941, 941, 1239, 1239, 1239, 1239], "q = (1/2, 0, 1/2)": [131, 131, 134, 134, 170, 170, 189, 189, 264, 264, 283, 283, 363, 363, 382, 382, 427, 427, 626, 626, 660, 660, 735, 735, 942, 942, 1256, 1256, 1324, 1324]}, "dispersion_cm-1": {"(ζ, 0, 0)": {"ζ = 0": [0, 0, 0, 155, 163, 177, 213, 231, 236, 236, 243, 295, 354, 358, 358, 414, 423, 480, 640, 640, 662, 674, 722, 746, 937, 944, 1239, 1239, 1239, 1389], "ζ = 3/4": [83, 90, 122, 154, 167, 184, 214, 218, 246, 249, 275, 283, 357, 361, 381, 397, 419, 450, 631, 645, 654, 658, 744, 746, 940, 942, 1239, 1258, 1282, 1296], "ζ = 3/2": [91, 107, 129, 137, 175, 185, 211, 220, 234, 264, 276, 311, 334, 388, 400, 406, 410, 420, 626, 629, 648, 663, 732, 738, 942, 944, 1247, 1268, 1284, 1337]}, "(ζ, ζ, 0)": {"ζ = 0": [0, 0, 0, 155, 163, 177, 213, 231, 236, 236, 243, 295, 354, 358, 358, 414, 423, 480, 640, 640, 662, 674, 722, 746, 937, 944, 1239, 1239, 1239, 1389], "ζ = 1/3*": [108, 120, 134, 140, 184, 186, 190, 195, 256, 265, 293, 293, 349, 368, 378, 408, 409, 423, 632, 633, 649, 650, 734, 734, 942, 943, 1262, 1266, 1315, 1322], "ζ = 1/2": [91, 107, 129, 137, 175, 185, 211, 220, 234, 264, 276, 311, 334, 388, 400, 406, 410, 420, 626, 629, 648, 663, 732, 738, 942, 944, 1247, 1268, 1284, 1337]}, "(0, 0, ζ)": {"ζ = 0": [0, 0, 0, 155, 155, 213, 213, 231, 236, 236, 257, 295, 354, 354, 358, 358, 452, 480, 640, 640, 662, 662, 746, 783, 937, 944, 1239, 1239, 1239, 1239], "ζ = 3/4*": [57, 57, 95, 145, 145, 213, 213, 216, 238, 238, 264, 289, 351, 351, 363, 363, 455, 475, 643, 643, 659, 659, 751, 779, 938, 943, 1239, 1239, 1240, 1240], "ζ = 3/2": [110, 110, 110, 110, 170, 170, 228, 228, 228, 228, 276, 276, 357, 357, 357, 357, 464, 464, 651, 651, 651, 651, 765, 765, 941, 941, 1239, 1239, 1239, 1239]}}, "density_of_states": {"bin_width_cm-1": 100, "percent_of_modes": [3, 19, 17, 13, 8, 0, 13, 7, 0, 7, 0, 0, 10, 4]}, "mean_frequency_cm-1": 524, "mean_frequency_by_element_cm-1": {"In": 172, "B": 902, "O": 515}, "debye_temperature_of_the_mean_frequency_K": 1005, "widest_gap_cm-1": 292, "branch_groups": [{"branches": 12, "range_cm-1": [0, 311], "kinetic_energy_percent": {"O": 49, "In": 46}}, {"branches": 6, "range_cm-1": [334, 480], "kinetic_energy_percent": {"O": 79, "B": 14}}, {"branches": 4, "range_cm-1": [624, 674], "kinetic_energy_percent": {"O": 93}}, {"branches": 2, "range_cm-1": [722, 783], "kinetic_energy_percent": {"B": 69, "O": 31}}, {"branches": 2, "range_cm-1": [937, 944], "kinetic_energy_percent": {"O": 100}}, {"branches": 4, "range_cm-1": [1236, 1389], "kinetic_energy_percent": {"B": 74, "O": 26}}], "zero_point_energy_meV_per_atom": 97.5, "vibrational_free_energy_meV_per_atom": {"50 K": 97, "100 K": 96, "200 K": 89, "298 K": 77, "600 K": 7, "1000 K": -136}, "vibrational_entropy_J_per_K_mol_atoms": {"50 K": 0.7, "100 K": 3.4, "200 K": 9.7, "298 K": 15.3, "600 K": 28.4, "1000 K": 39.8}, "isochoric_heat_capacity_J_per_K_mol_atoms": {"50 K": 2.0, "100 K": 6.2, "200 K": 12.2, "298 K": 15.8, "600 K": 21.1, "1000 K": 23.3}, "isochoric_specific_heat_at_298_K_J_per_g_K": 0.455, "mean_on_site_force_constant_N_per_m": {"In": 262, "B": 621, "O": 337}, "rms_displacement_along_one_axis_at_298_K_Å": {"In": 0.063, "B": 0.068, "O": 0.078}, "rms_displacement_along_one_axis_at_0_K_Å": {"In": 0.032, "B": 0.051, "O": 0.054}, "rms_displacement_by_axis_at_298_K_Å": {"In": {"c": 0.064, "perpendicular to c": 0.062}, "B": {"c": 0.076, "perpendicular to c": 0.064}, "O": {"c": 0.089, "perpendicular to c": 0.071}}}, "structure": {"cell": {"a": 4.841, "c": 15.511}, "sites": [["In", "6b", 0, 0, 0], ["B", "6a", 0, 0, 0.25], ["O", "18e", 0.2844, 0, 0.25]], "relaxed_in": "r²SCAN", "starting_structure": "a measured one from the Crystallography Open Database"}, "ground_state": {"method": "r²SCAN", "program": "our DFT code", "energy_above_hull_meV_per_atom": 0, "magnetic_order": "none"}, "repeats": [{"of": "harmonic phonons", "report": ["VASP repeated the harmonic phonons with r²SCAN, on our DFT code's structure, at all its wavevectors. The Born charges and ε∞ are our DFT code's.", "Stability of the harmonic phonons in r²SCAN: no mode is imaginary at the wavevectors that were calculated, and the interpolation finds none between them, though it can miss a weak instability to a uniform strain.", "At Γ the optical modes are at 155 (×2), 178, 213 (×2), 231, 236 (×2), 296, 354 (×2), 359 (×2), 414, 480, 640 (×2), 663 (×2), 724, 747, 931, 938, 1217 (×2) and 1217 (×2) cm⁻¹. That is without the field of a longitudinal wave, with which the highest is 1369 cm⁻¹. No mode elsewhere is higher.", "On the zone's boundary, where a wave doubles the cell, the lowest mode at each point is 91 cm⁻¹ at q = (0, 1/2, 1), 110 cm⁻¹ at q = (0, 0, 3/2) and 131 cm⁻¹ at q = (1/2, 0, 1/2). The softest has 90% of its kinetic energy on In. In moves furthest. Here q is in the reciprocal axes of the conventional cell.", "Branches, with each element's share of their kinetic energy: 12 from 0 to 312 cm⁻¹ (49% O, 46% In); 6 from 334 to 480 cm⁻¹ (79% O, 14% B); 4 from 624 to 674 cm⁻¹ (93% O); 2 from 724 to 785 cm⁻¹ (69% B, 31% O); 2 from 930 to 938 cm⁻¹ (100% O); 4 from 1214 to 1369 cm⁻¹ (74% B, 26% O). The widest gap between them spans 276 cm⁻¹. The lowest gap runs from 312 to 334 cm⁻¹, and the frequency of its upper edge is 1.07 times that of its lower edge.", "The mean frequency is 521 cm⁻¹. By element it is 172 for In, 892 for B and 514 for O. At 298 K the root-mean-square displacement along one axis, averaged over all directions, is 0.063 Å for In, 0.068 Å for B and 0.077 Å for O.", "The zero-point energy is 96.9 meV per atom, and the vibrational free energy, with it, is 76 meV per atom at 298 K, 6 at 600 K and −137 at 1000 K. At 298 K the entropy is 15.3 and the heat capacity at constant volume 15.8 J/(K·mol of atoms), which is 63% of 3R. These leave out anharmonicity and thermal expansion.", "For this check both codes moved the atoms by about 0.025 Å, and not the first run's 0.003, so our test by energy that the electrons kept their state is looser. VASP's energy at rest isn't tested, since the codes' energies can't be compared.", "VASP repeated the forces on our DFT code's structure."], "run_times": {"this_calculation": ["Our DFT code, r²SCAN single point, 29 runs: from 7 s (10 atoms, 128 k-points) to 24 s (20 atoms, 64 k-points) on 4 vCPUs, summing to 7.2 min.", "Our DFT code, r²SCAN single point, 33 runs (40 atoms, 32 k-points): 10 to 34 s each on 16 vCPUs, summing to 9.8 min.", "phonopy, phonon spectrum and thermal properties from given force constants (10 atoms): 3 s on 4 vCPUs (AMD EPYC)."]}}], "notes_on_the_results": {"notes": ["The zone's boundary is listed only where a wave doubles the cell. The softest mode there has 90% of its kinetic energy on In. In moves furthest."]}, "run_times": {"this_property": ["Our DFT code, r²SCAN single point, 30 runs: from 6 s (10 atoms, 128 k-points) to 34 s (20 atoms, 64 k-points) on 4 vCPUs (AMD EPYC), summing to 11 min.", "Our DFT code, r²SCAN single point, 33 runs (40 atoms, 32 k-points): 12 to 19 s each on 16 vCPUs (AMD EPYC), summing to 8.7 min.", "Our DFT code, r²SCAN DFPT permittivity and Born charges with their ground state (10 atoms, 108 k-points, further k-points of its own for the field's response): 11 s on 4 vCPUs (Intel Xeon 6975P-C).", "phonopy, phonon spectrum and thermal properties from given force constants (10 atoms): 4 s on 4 vCPUs (AMD EPYC).", "phonopy, phonon density of states from given force constants (10 atoms): 3 s on 4 vCPUs (AMD EPYC).", "phonopy, phonon dispersion from given force constants (10 atoms): 2 s on 4 vCPUs (AMD EPYC).", "Together these used 3.1 vCPU-hours."]}}